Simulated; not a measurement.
{"material": "amorphous Be₀.₇Ga₀.₃O₁.₁₅ on GaN", "family": "amorphous insulators on GaN and silicon carbide", "design": {"channel": "GaN", "host": "Be", "guest": "Ga", "share": 0.3, "nitrogen": 0}, "what": "one periodic stack of amorphous Be₀.₇Ga₀.₃O₁.₁₅ and GaN(0001), with two interfaces", "formula": "Be47Ga140H18N120O86", "method": "Quenched from the melt with the learned potential PET-MAD, and partly relaxed in r²SCAN with the channel's inner planes held. The barriers use this stack's line-up, HSE06 edges for the channel, and dielectric-dependent PBE0 edges for the vibrating glass. The channel is two mirrored halves, whose backs are capped with hydrogen and face each other across a gap.", "check_against_measurements": {"summary": "Barriers for holes were compared with 18 photoemission values from three groups, mostly of simple oxides on GaN. A change of insulator within one group's values was 0.63 eV off, against 1.03 eV for predicting no change, but among the metal oxides alone it was hardly better than predicting no change. Barriers for electrons failed the same check (1.6 eV off, no better than no change), and oxynitrides, the interface's own dipole and the other properties are unchecked.", "properties": {"barrier for holes": {"bar": "missed, with an error in a change of 0.63 eV, where 0.5 was allowed and predicting no change gives 1.03", "least_change_taken_as_resolved": "0.65 eV"}}, "failed": {"barrier for electrons": "an error in a change of 1.63 eV, against a bar of 0.50 and 1.60 for predicting no change"}}, "known_limit": "Against 12 measured cases on GaN and SiC, ten of this method's conduction edges were within about 0.8 eV, as often high as low. MgO's was about 3 eV too low, and that of an oxide of Al and Ti 1.5 eV too high. So a change in the barrier for electrons between insulators was no better than predicting none.", "caveats": ["By our own rule, a cell is partly crystallised if its cations' strongest Bragg peak is over half a perfect crystal's. Glassy ones have 0.15 to 0.4 of it, and some lie between.", "The hybrid's gaps of these glasses can miss those of real films by about 2 eV either way. Silica's is 9.9 eV against a measured 8.9 (Afanas'ev and Stesmans, 2000), and MgO's barriers on GaN are 2.3 eV for holes and 0.1 for electrons, against a measured 1.2 and 2.8 (Supardan and colleagues, 2019)."], "quench_ps": 14.4, "partly_crystallised": false, "strongest_bragg_peak_of_the_cations": 0.149, "barriers_ev": {"electrons": 1.534, "holes": 1.79}, "r2scan_gap_at_one_k_point_ev": 2.425, "largest_force_left_ev_angstrom": 0.033, "structure_from_learned_potential": {"lattice_angstrom": [[9.567, 5.524, 0.0], [-9.567, 5.524, 0.0], [0.0, 0.0, 45.044]], "sites_fractional": [["Ga", 0.9987, 0.4992, 0.6222], ["Ga", 0.1684, 0.8368, 0.6227], ["Ga", 0.0004, 0.9994, 0.6229], ["Ga", 0.1646, 0.3307, 0.622], ["Ga", 0.3346, 0.6762, 0.6239], ["Ga", 0.3344, 0.166, 0.6219], ["Ga", 0.5044, 0.5024, 0.6223], ["Ga", 0.6613, 0.8273, 0.6236], ["Ga", 0.5004, 0.0042, 0.6215], ["Ga", 0.6656, 0.3321, 0.622], ["Ga", 0.8377, 0.6674, 0.6225], ["Ga", 0.8252, 0.1645, 0.6231], ["N", 0.1642, 0.6666, 0.6091], ["N", 0.3331, 0.0007, 0.6073], ["N", 0.1672, 0.1662, 0.6082], ["N", 0.3337, 0.504, 0.6109], ["N", 0.5018, 0.8374, 0.6079], ["N", 0.4989, 0.3337, 0.6082], ["N", 0.6715, 0.668, 0.6084], ["N", 0.8304, 0.9981, 0.6107], ["N", 0.6661, 0.1685, 0.607], ["N", 0.8328, 0.4989, 0.6085], ["N", 0.0014, 0.8349, 0.6082], ["N", 0.9974, 0.3312, 0.6089], ["Ga", 0.1666, 0.667, 0.5655], ["Ga", 0.3334, 0.0, 0.5647], ["Ga", 0.1668, 0.1663, 0.5651], ["Ga", 0.3336, 0.5011, 0.566], ["Ga", 0.5004, 0.834, 0.5652], ["Ga", 0.4999, 0.3331, 0.5651], ["Ga", 0.6677, 0.6673, 0.5652], ["Ga", 0.8327, 0.9996, 0.5661], ["Ga", 0.6666, 0.1668, 0.5646], ["Ga", 0.8332, 0.4999, 0.5652], ["Ga", 0.0005, 0.8336, 0.5652], ["Ga", 0.9993, 0.3328, 0.5654], ["N", 0.0, 0.5, 0.551], ["N", 0.1667, 0.8333, 0.551], ["N", 0.0, 0.0, 0.551], ["N", 0.1667, 0.3333, 0.551], ["N", 0.3333, 0.6667, 0.551], ["N", 0.3333, 0.1667, 0.551], ["N", 0.5, 0.5, 0.551], ["N", 0.6667, 0.8333, 0.551], ["N", 0.5, 0.0, 0.551], ["N", 0.6667, 0.3333, 0.551], ["N", 0.8333, 0.6667, 0.551], ["N", 0.8333, 0.1667, 0.551], ["Ga", 0.0, 0.5, 0.5076], ["Ga", 0.1667, 0.8333, 0.5076], ["Ga", 0.0, 0.0, 0.5076], ["Ga", 0.1667, 0.3333, 0.5076], ["Ga", 0.3333, 0.6667, 0.5076], ["Ga", 0.3333, 0.1667, 0.5076], ["Ga", 0.5, 0.5, 0.5076], ["Ga", 0.6667, 0.8333, 0.5076], ["Ga", 0.5, 0.0, 0.5076], ["Ga", 0.6667, 0.3333, 0.5076], ["Ga", 0.8333, 0.6667, 0.5076], ["Ga", 0.8333, 0.1667, 0.5076], ["N", 0.1667, 0.6667, 0.4934], ["N", 0.3333, 1.0, 0.4934], ["N", 0.1667, 0.1667, 0.4934], ["N", 0.3333, 0.5, 0.4934], ["N", 0.5, 0.8333, 0.4934], ["N", 0.5, 0.3333, 0.4934], ["N", 0.6667, 0.6667, 0.4934], ["N", 0.8333, 1.0, 0.4934], ["N", 0.6667, 0.1667, 0.4934], ["N", 0.8333, 0.5, 0.4934], ["N", 0.0, 0.8333, 0.4934], ["N", 1.0, 0.3333, 0.4934], ["Ga", 0.1667, 0.6667, 0.4499], ["Ga", 0.3333, 1.0, 0.4499], ["Ga", 0.1667, 0.1667, 0.4499], ["Ga", 0.3333, 0.5, 0.4499], ["Ga", 0.5, 0.8333, 0.4499], ["Ga", 0.5, 0.3333, 0.4499], ["Ga", 0.6667, 0.6667, 0.4499], ["Ga", 0.8333, 1.0, 0.4499], ["Ga", 0.6667, 0.1667, 0.4499], ["Ga", 0.8333, 0.5, 0.4499], ["Ga", 0.0, 0.8333, 0.4499], ["Ga", 1.0, 0.3333, 0.4499], ["N", 0.0, 0.5, 0.4357], ["N", 0.1667, 0.8333, 0.4357], ["N", 0.0, 0.0, 0.4357], ["N", 0.1667, 0.3333, 0.4357], ["N", 0.3333, 0.6667, 0.4357], ["N", 0.3333, 0.1667, 0.4357], ["N", 0.5, 0.5, 0.4357], ["N", 0.6667, 0.8333, 0.4357], ["N", 0.5, 0.0, 0.4357], ["N", 0.6667, 0.3333, 0.4357], ["N", 0.8333, 0.6667, 0.4357], ["N", 0.8333, 0.1667, 0.4357], ["Ga", 0.0, 0.5, 0.3923], ["Ga", 0.1667, 0.8333, 0.3923], ["Ga", 0.0, 0.0, 0.3923], ["Ga", 0.1667, 0.3333, 0.3923], ["Ga", 0.3333, 0.6667, 0.3923], ["Ga", 0.3333, 0.1667, 0.3923], ["Ga", 0.5, 0.5, 0.3923], ["Ga", 0.6667, 0.8333, 0.3923], ["Ga", 0.5, 0.0, 0.3923], ["Ga", 0.6667, 0.3333, 0.3923], ["Ga", 0.8333, 0.6667, 0.3923], ["Ga", 0.8333, 0.1667, 0.3923], ["N", 0.1667, 0.6667, 0.378], ["N", 0.3333, 1.0, 0.378], ["N", 0.1667, 0.1667, 0.378], ["N", 0.3333, 0.5, 0.378], ["N", 0.5, 0.8333, 0.378], ["N", 0.5, 0.3333, 0.378], ["N", 0.6667, 0.6667, 0.378], ["N", 0.8333, 1.0, 0.378], ["N", 0.6667, 0.1667, 0.378], ["N", 0.8333, 0.5, 0.378], ["N", 0.0, 0.8333, 0.378], ["N", 1.0, 0.3333, 0.378], ["H", 0.3333, 1.0, 0.3554], ["H", 0.1667, 0.1667, 0.3554], ["H", 0.3333, 0.5, 0.3554], ["H", 0.5, 0.8333, 0.3554], ["H", 0.6667, 0.6667, 0.3554], ["H", 0.6667, 0.1667, 0.3554], ["H", 0.8333, 0.5, 0.3554], ["H", 0.0, 0.8333, 0.3554], ["H", 1.0, 0.3333, 0.3554], ["Ga", 0.002, 0.5013, 0.0021], ["Ga", 0.1673, 0.8362, 0.001], ["Ga", 0.9909, 0.0033, 0.9976], ["Ga", 0.1579, 0.3269, 0.9993], ["Ga", 0.3362, 0.6587, 0.9998], ["Ga", 0.3296, 0.1648, 0.996], ["Ga", 0.5021, 0.4972, 0.0011], ["Ga", 0.6635, 0.8362, 0.0012], ["Ga", 0.4948, 0.996, 0.9998], ["Ga", 0.6655, 0.3324, 0.0007], ["Ga", 0.8301, 0.6643, 0.0005], ["Ga", 0.8274, 0.169, 0.0015], ["N", 0.1723, 0.6694, 0.0142], ["N", 0.332, 0.0026, 0.0136], ["N", 0.1628, 0.1628, 0.0121], ["N", 0.3296, 0.4899, 0.0144], ["N", 0.4946, 0.8294, 0.0144], ["N", 0.4955, 0.3274, 0.0137], ["N", 0.6667, 0.6697, 0.0145], ["N", 0.8286, 0.0023, 0.0152], ["N", 0.6585, 0.1629, 0.0147], ["N", 0.8342, 0.5003, 0.0152], ["N", 0.9967, 0.8365, 0.0127], ["N", 0.9979, 0.3338, 0.0155], ["Ga", 0.1681, 0.6674, 0.0576], ["Ga", 0.3337, 0.0014, 0.0571], ["Ga", 0.1666, 0.166, 0.0564], ["Ga", 0.3326, 0.4983, 0.0576], ["Ga", 0.4992, 0.8328, 0.0577], ["Ga", 0.4987, 0.3316, 0.0571], ["Ga", 0.6669, 0.6673, 0.0578], ["Ga", 0.8333, 0.0004, 0.0579], ["Ga", 0.6655, 0.1661, 0.0578], ["Ga", 0.8335, 0.5, 0.0581], ["Ga", 0.9994, 0.8343, 0.0569], ["Ga", 0.0002, 0.3334, 0.0582], ["N", 0.0, 0.5, 0.0719], ["N", 0.1667, 0.8333, 0.0719], ["N", 0.0, 0.0, 0.0719], ["N", 0.1667, 0.3333, 0.0719], ["N", 0.3333, 0.6667, 0.0719], ["N", 0.3333, 0.1667, 0.0719], ["N", 0.5, 0.5, 0.0719], ["N", 0.6667, 0.8333, 0.0719], ["N", 0.5, 0.0, 0.0719], ["N", 0.6667, 0.3333, 0.0719], ["N", 0.8333, 0.6667, 0.0719], ["N", 0.8333, 0.1667, 0.0719], ["Ga", 0.0, 0.5, 0.1153], ["Ga", 0.1667, 0.8333, 0.1153], ["Ga", 0.0, 0.0, 0.1153], ["Ga", 0.1667, 0.3333, 0.1153], ["Ga", 0.3333, 0.6667, 0.1153], ["Ga", 0.3333, 0.1667, 0.1153], ["Ga", 0.5, 0.5, 0.1153], ["Ga", 0.6667, 0.8333, 0.1153], ["Ga", 0.5, 0.0, 0.1153], ["Ga", 0.6667, 0.3333, 0.1153], ["Ga", 0.8333, 0.6667, 0.1153], ["Ga", 0.8333, 0.1667, 0.1153], ["N", 0.1667, 0.6667, 0.1295], ["N", 0.3333, 1.0, 0.1295], ["N", 0.1667, 0.1667, 0.1295], ["N", 0.3333, 0.5, 0.1295], ["N", 0.5, 0.8333, 0.1295], ["N", 0.5, 0.3333, 0.1295], ["N", 0.6667, 0.6667, 0.1295], ["N", 0.8333, 1.0, 0.1295], ["N", 0.6667, 0.1667, 0.1295], ["N", 0.8333, 0.5, 0.1295], ["N", 0.0, 0.8333, 0.1295], ["N", 1.0, 0.3333, 0.1295], ["Ga", 0.1667, 0.6667, 0.173], ["Ga", 0.3333, 1.0, 0.173], ["Ga", 0.1667, 0.1667, 0.173], ["Ga", 0.3333, 0.5, 0.173], ["Ga", 0.5, 0.8333, 0.173], ["Ga", 0.5, 0.3333, 0.173], ["Ga", 0.6667, 0.6667, 0.173], ["Ga", 0.8333, 1.0, 0.173], ["Ga", 0.6667, 0.1667, 0.173], ["Ga", 0.8333, 0.5, 0.173], ["Ga", 0.0, 0.8333, 0.173], ["Ga", 1.0, 0.3333, 0.173], ["N", 0.0, 0.5, 0.1872], ["N", 0.1667, 0.8333, 0.1872], ["N", 0.0, 0.0, 0.1872], ["N", 0.1667, 0.3333, 0.1872], ["N", 0.3333, 0.6667, 0.1872], ["N", 0.3333, 0.1667, 0.1872], ["N", 0.5, 0.5, 0.1872], ["N", 0.6667, 0.8333, 0.1872], ["N", 0.5, 0.0, 0.1872], ["N", 0.6667, 0.3333, 0.1872], ["N", 0.8333, 0.6667, 0.1872], ["N", 0.8333, 0.1667, 0.1872], ["Ga", 0.0, 0.5, 0.2306], ["Ga", 0.1667, 0.8333, 0.2306], ["Ga", 0.0, 0.0, 0.2306], ["Ga", 0.1667, 0.3333, 0.2306], ["Ga", 0.3333, 0.6667, 0.2306], ["Ga", 0.3333, 0.1667, 0.2306], ["Ga", 0.5, 0.5, 0.2306], ["Ga", 0.6667, 0.8333, 0.2306], ["Ga", 0.5, 0.0, 0.2306], ["Ga", 0.6667, 0.3333, 0.2306], ["Ga", 0.8333, 0.6667, 0.2306], ["Ga", 0.8333, 0.1667, 0.2306], ["N", 0.1667, 0.6667, 0.2448], ["N", 0.3333, 1.0, 0.2448], ["N", 0.1667, 0.1667, 0.2448], ["N", 0.3333, 0.5, 0.2448], ["N", 0.5, 0.8333, 0.2448], ["N", 0.5, 0.3333, 0.2448], ["N", 0.6667, 0.6667, 0.2448], ["N", 0.8333, 1.0, 0.2448], ["N", 0.6667, 0.1667, 0.2448], ["N", 0.8333, 0.5, 0.2448], ["N", 0.0, 0.8333, 0.2448], ["N", 1.0, 0.3333, 0.2448], ["H", 0.3333, 1.0, 0.2675], ["H", 0.1667, 0.1667, 0.2675], ["H", 0.3333, 0.5, 0.2675], ["H", 0.5, 0.8333, 0.2675], ["H", 0.6667, 0.6667, 0.2675], ["H", 0.6667, 0.1667, 0.2675], ["H", 0.8333, 0.5, 0.2675], ["H", 0.0, 0.8333, 0.2675], ["H", 1.0, 0.3333, 0.2675], ["O", 0.4754, 0.3016, 0.8046], ["O", 0.5069, 0.6009, 0.9105], ["Ga", 0.6296, 0.7744, 0.8954], ["O", 0.1239, 0.2861, 0.6624], ["Be", 0.1143, 0.2962, 0.7366], ["Be", 0.9477, 0.1799, 0.9459], ["Be", 0.5003, 0.9916, 0.7194], ["Be", 0.6534, 0.4121, 0.8559], ["O", 0.2928, 0.1983, 0.8487], ["O", 0.3001, 0.1145, 0.7572], ["O", 0.0418, 0.7126, 0.709], ["Ga", 0.1982, 0.6993, 0.8943], ["O", 0.1646, 0.5171, 0.8064], ["O", 0.9029, 0.1524, 0.9108], ["O", 0.3471, 0.9634, 0.7077], ["Be", 0.6354, 0.1647, 0.7503], ["O", 0.506, 0.977, 0.8549], ["Be", 0.8226, 0.2267, 0.7947], ["O", 0.0033, 0.3178, 0.717], ["Ga", 0.3317, 0.9888, 0.938], ["Ga", 0.0083, 0.6799, 0.9465], ["Be", 0.586, 0.998, 0.7896], ["O", 0.1323, 0.0038, 0.7147], ["O", 0.8836, 0.6773, 0.6627], ["Be", 0.5623, 0.3872, 0.6757], ["O", 0.5114, 0.9992, 0.7594], ["O", 0.0116, 0.6528, 0.9064], ["O", 0.0374, 0.6685, 0.8116], ["Be", 0.3437, 0.4984, 0.8951], ["O", 0.1639, 0.8408, 0.9592], ["O", 0.5233, 0.8534, 0.8053], ["O", 0.5111, 0.8612, 0.7095], ["O", 0.0415, 0.5362, 0.9609], ["O", 0.6558, 0.8581, 0.96], ["Be", 0.2109, 0.5812, 0.7484], ["O", 0.4728, 0.9656, 0.9585], ["Ga", 0.8357, 0.495, 0.898], ["Be", 0.6086, 0.5925, 0.7872], ["Ga", 0.2069, 0.5149, 0.8449], ["O", 0.9974, 0.4842, 0.6645], ["O", 0.3523, 0.6068, 0.9598], ["O", 0.0185, 0.9979, 0.664], ["O", 0.5677, 0.2445, 0.8548], ["Ga", 0.8998, 0.5524, 0.687], ["Be", 0.449, 0.2768, 0.8393], ["Be", 0.6253, 0.1272, 0.8427], ["Be", 0.4968, 0.7248, 0.7854], ["O", 0.4445, 0.4086, 0.7624], ["O", 0.1291, 0.8937, 0.85], ["Be", 0.6468, 0.1781, 0.6768], ["O", 0.8123, 0.4741, 0.8576], ["Be", 0.0222, 0.9242, 0.8313], ["Ga", 0.8844, 0.6733, 0.8001], ["Be", 0.7817, 0.3005, 0.946], ["O", 0.4884, 0.5716, 0.8081], ["Ga", 0.1684, 0.4878, 0.9438], ["O", 0.6443, 0.7429, 0.8563], ["Be", 0.2206, 0.2797, 0.8382], ["O", 0.8154, 0.7954, 0.7065], ["O", 0.202, 0.681, 0.8543], ["O", 0.9273, 0.1545, 0.8033], ["Be", 0.633, 0.3222, 0.7229], ["Be", 0.5011, 0.8223, 0.6767], ["Be", 0.56, 0.6391, 0.6804], ["O", 0.0894, 0.0171, 0.8027], ["Be", 0.3535, 0.0208, 0.6738], ["O", 0.5057, 0.0436, 0.6616], ["O", 0.3202, 0.1416, 0.9545], ["O", 0.6023, 0.7768, 0.6625], ["O", 0.3871, 0.137, 0.9015], ["O", 0.1379, 0.0744, 0.9042], ["Be", 0.0506, 0.711, 0.7464], ["O", 0.1983, 0.8729, 0.6631], ["Ga", 0.4157, 0.4293, 0.7232], ["Be", 0.4018, 0.4047, 0.7962], ["Be", 0.251, 0.979, 0.7307], ["O", 0.0432, 0.5596, 0.7592], ["O", 0.3136, 0.882, 0.904], ["O", 0.2186, 0.5436, 0.9056], ["O", 0.3561, 0.3626, 0.908], ["O", 0.2485, 0.6423, 0.7162], ["O", 0.1119, 0.3128, 0.8544], ["Be", 0.47, 0.5749, 0.9445], ["Ga", 0.2365, 0.0461, 0.8739], ["O", 0.11, 0.3121, 0.9582], ["O", 0.6554, 0.3284, 0.6632], ["O", 0.8927, 0.3855, 0.8093], ["O", 0.8456, 0.3509, 0.9146], ["Ga", 0.9348, 0.1738, 0.8434], ["Ga", 0.2202, 0.9748, 0.7877], ["Ga", 0.7894, 0.7654, 0.7442], ["Be", 0.7927, 0.205, 0.897], ["Be", 0.195, 0.4177, 0.7886], ["O", 0.8344, 0.6415, 0.9592], ["Be", 0.6239, 0.3729, 0.788], ["O", 0.1957, 0.4338, 0.7553], ["O", 0.8729, 0.797, 0.8249], ["O", 0.6199, 0.1239, 0.901], ["Be", 0.5139, 0.5827, 0.8446], ["O", 0.6918, 0.358, 0.9604], ["O", 0.8039, 0.4349, 0.7177], ["Ga", 0.957, 0.0286, 0.8984], ["O", 0.5389, 0.5055, 0.6626], ["O", 0.7942, 0.2289, 0.7606], ["Be", 0.0322, 0.531, 0.7976], ["O", 0.3499, 0.7393, 0.6625], ["O", 0.5467, 0.512, 0.9613], ["Ga", 0.9884, 0.8479, 0.6896], ["O", 0.3308, 0.1566, 0.6639], ["O", 0.7067, 0.53, 0.7943], ["Be", 0.4161, 0.71, 0.7239], ["O", 0.3057, 0.8885, 0.8091], ["O", 0.6158, 0.163, 0.7134], ["Ga", 0.9794, 0.3109, 0.6776], ["O", 0.2089, 0.851, 0.7559], ["O", 0.3682, 0.5419, 0.8609], ["O", 0.5929, 0.2844, 0.7589], ["Be", 0.8013, 0.9093, 0.9451], ["Ga", 0.2326, 0.7624, 0.6912], ["Be", 0.6746, 0.4896, 0.9474], ["O", 0.5459, 0.8687, 0.9093], ["O", 0.2357, 0.2724, 0.7157], ["O", 0.8013, 0.1857, 0.6639], ["O", 0.6678, 0.4784, 0.9116], ["Be", 0.7903, 0.839, 0.8446], ["O", 0.9402, 0.0263, 0.9588], ["Be", 0.0333, 0.1176, 0.7875], ["O", 0.477, 0.6077, 0.7107], ["O", 0.8289, 0.2039, 0.9616], ["Be", 0.8449, 0.3689, 0.8412], ["Be", 0.4365, 0.257, 0.7669], ["Be", 0.5223, 0.4611, 0.8972], ["O", 0.8091, 0.2253, 0.8588], ["O", 0.8072, 0.8605, 0.9131], ["O", 0.6653, 0.1286, 0.8092], ["Be", 0.5552, 0.9002, 0.9428], ["O", 0.2458, 0.331, 0.8058], ["O", 0.5352, 0.3704, 0.7087], ["Be", 0.4352, 0.8899, 0.827], ["Be", 0.5336, 0.1836, 0.8883], ["Be", 0.1597, 0.7749, 0.8328], ["O", 0.5439, 0.4569, 0.8588], ["Ga", 0.1751, 0.1553, 0.6811], ["Be", 0.5136, 0.966, 0.8897], ["O", 0.3763, 0.7122, 0.7619], ["O", 0.9283, 0.7399, 0.7611], ["Ga", 0.9148, 0.387, 0.7407], ["O", 0.0662, 0.154, 0.7552], ["Be", 0.3, 0.2082, 0.9191], ["Be", 0.3602, 0.8495, 0.768], ["O", 0.6495, 0.7275, 0.7695], ["O", 0.914, 0.998, 0.8566], ["Be", 0.1741, 0.1305, 0.7386]]}, "structure_after_r2scan": {"lattice_angstrom": [[9.567, 5.524, 0.0], [-9.567, 5.524, 0.0], [0.0, 0.0, 45.044]], "sites_fractional": [["Ga", 0.0, 0.4981, 0.6226], ["Ga", 0.1694, 0.836, 0.6231], ["Ga", 0.002, 0.999, 0.6234], ["Ga", 0.1658, 0.3297, 0.6222], ["Ga", 0.3355, 0.6748, 0.6238], ["Ga", 0.3353, 0.1646, 0.622], ["Ga", 0.506, 0.501, 0.6223], ["Ga", 0.6624, 0.8255, 0.6236], ["Ga", 0.5019, 0.0033, 0.6216], ["Ga", 0.667, 0.3312, 0.622], ["Ga", 0.8398, 0.6664, 0.6232], ["Ga", 0.827, 0.1642, 0.6231], ["N", 0.1652, 0.6661, 0.6092], ["N", 0.3341, 0.9996, 0.6074], ["N", 0.1684, 0.1654, 0.6083], ["N", 0.3352, 0.5029, 0.6109], ["N", 0.5031, 0.8364, 0.608], ["N", 0.4999, 0.3322, 0.6081], ["N", 0.6733, 0.6668, 0.6084], ["N", 0.8317, 0.9972, 0.6108], ["N", 0.6676, 0.1677, 0.607], ["N", 0.8344, 0.4983, 0.6086], ["N", 0.0026, 0.8344, 0.6085], ["N", 0.999, 0.3308, 0.6089], ["Ga", 0.1666, 0.6669, 0.5656], ["Ga", 0.3334, 0.9999, 0.5649], ["Ga", 0.167, 0.1661, 0.5652], ["Ga", 0.3337, 0.5009, 0.5661], ["Ga", 0.5007, 0.8341, 0.5652], ["Ga", 0.4999, 0.3329, 0.5651], ["Ga", 0.6683, 0.6672, 0.5653], ["Ga", 0.8329, 0.9994, 0.5663], ["Ga", 0.6667, 0.1668, 0.5646], ["Ga", 0.8334, 0.5, 0.5653], ["Ga", 0.0005, 0.8335, 0.5654], ["Ga", 0.9994, 0.3329, 0.5654], ["N", 0.0, 0.5, 0.551], ["N", 0.1667, 0.8333, 0.551], ["N", 0.0, 0.0, 0.551], ["N", 0.1667, 0.3333, 0.551], ["N", 0.3333, 0.6667, 0.551], ["N", 0.3333, 0.1667, 0.551], ["N", 0.5, 0.5, 0.551], ["N", 0.6667, 0.8333, 0.551], ["N", 0.5, 0.0, 0.551], ["N", 0.6667, 0.3333, 0.551], ["N", 0.8333, 0.6667, 0.551], ["N", 0.8333, 0.1667, 0.551], ["Ga", 0.0, 0.5, 0.5076], ["Ga", 0.1667, 0.8333, 0.5076], ["Ga", 0.0, 0.0, 0.5076], ["Ga", 0.1667, 0.3333, 0.5076], ["Ga", 0.3333, 0.6667, 0.5076], ["Ga", 0.3333, 0.1667, 0.5076], ["Ga", 0.5, 0.5, 0.5076], ["Ga", 0.6667, 0.8333, 0.5076], ["Ga", 0.5, 0.0, 0.5076], ["Ga", 0.6667, 0.3333, 0.5076], ["Ga", 0.8333, 0.6667, 0.5076], ["Ga", 0.8333, 0.1667, 0.5076], ["N", 0.1667, 0.6667, 0.4934], ["N", 0.3333, 1.0, 0.4934], ["N", 0.1667, 0.1667, 0.4934], ["N", 0.3333, 0.5, 0.4934], ["N", 0.5, 0.8333, 0.4934], ["N", 0.5, 0.3333, 0.4934], ["N", 0.6667, 0.6667, 0.4934], ["N", 0.8333, 1.0, 0.4934], ["N", 0.6667, 0.1667, 0.4934], ["N", 0.8333, 0.5, 0.4934], ["N", 0.0, 0.8333, 0.4934], ["N", 1.0, 0.3333, 0.4934], ["Ga", 0.1667, 0.6667, 0.4499], ["Ga", 0.3333, 1.0, 0.4499], ["Ga", 0.1667, 0.1667, 0.4499], ["Ga", 0.3333, 0.5, 0.4499], ["Ga", 0.5, 0.8333, 0.4499], ["Ga", 0.5, 0.3333, 0.4499], ["Ga", 0.6667, 0.6667, 0.4499], ["Ga", 0.8333, 1.0, 0.4499], ["Ga", 0.6667, 0.1667, 0.4499], ["Ga", 0.8333, 0.5, 0.4499], ["Ga", 0.0, 0.8333, 0.4499], ["Ga", 1.0, 0.3333, 0.4499], ["N", 0.0, 0.5, 0.4357], ["N", 0.1667, 0.8333, 0.4357], ["N", 0.0, 0.0, 0.4357], ["N", 0.1667, 0.3333, 0.4357], ["N", 0.3333, 0.6667, 0.4357], ["N", 0.3333, 0.1667, 0.4357], ["N", 0.5, 0.5, 0.4357], ["N", 0.6667, 0.8333, 0.4357], ["N", 0.5, 0.0, 0.4357], ["N", 0.6667, 0.3333, 0.4357], ["N", 0.8333, 0.6667, 0.4357], ["N", 0.8333, 0.1667, 0.4357], ["Ga", 0.0, 0.5, 0.3923], ["Ga", 0.1667, 0.8333, 0.3923], ["Ga", 0.0, 0.0, 0.3923], ["Ga", 0.1667, 0.3333, 0.3923], ["Ga", 0.3333, 0.6667, 0.3923], ["Ga", 0.3333, 0.1667, 0.3923], ["Ga", 0.5, 0.5, 0.3923], ["Ga", 0.6667, 0.8333, 0.3923], ["Ga", 0.5, 0.0, 0.3923], ["Ga", 0.6667, 0.3333, 0.3923], ["Ga", 0.8333, 0.6667, 0.3923], ["Ga", 0.8333, 0.1667, 0.3923], ["N", 0.1667, 0.6667, 0.378], ["N", 0.3333, 1.0, 0.378], ["N", 0.1667, 0.1667, 0.378], ["N", 0.3333, 0.5, 0.378], ["N", 0.5, 0.8333, 0.378], ["N", 0.5, 0.3333, 0.378], ["N", 0.6667, 0.6667, 0.378], ["N", 0.8333, 1.0, 0.378], ["N", 0.6667, 0.1667, 0.378], ["N", 0.8333, 0.5, 0.378], ["N", 0.0, 0.8333, 0.378], ["N", 1.0, 0.3333, 0.378], ["H", 0.3333, 1.0, 0.3554], ["H", 0.1667, 0.1667, 0.3554], ["H", 0.3333, 0.5, 0.3554], ["H", 0.5, 0.8333, 0.3554], ["H", 0.6667, 0.6667, 0.3554], ["H", 0.6667, 0.1667, 0.3554], ["H", 0.8333, 0.5, 0.3554], ["H", 0.0, 0.8333, 0.3554], ["H", 1.0, 0.3333, 0.3554], ["Ga", 0.0031, 0.5024, 0.002], ["Ga", 0.1681, 0.837, 0.0012], ["Ga", 0.9929, 0.0049, 0.9976], ["Ga", 0.1596, 0.3283, 0.9992], ["Ga", 0.3372, 0.66, 0.9999], ["Ga", 0.3312, 0.1661, 0.9965], ["Ga", 0.5034, 0.4981, 0.0012], ["Ga", 0.6649, 0.8376, 0.0013], ["Ga", 0.4949, 0.9965, 0.9997], ["Ga", 0.6671, 0.3334, 0.0005], ["Ga", 0.8314, 0.6657, 0.0007], ["Ga", 0.829, 0.1702, 0.001], ["N", 0.1735, 0.6704, 0.0143], ["N", 0.3331, 0.0031, 0.0139], ["N", 0.1643, 0.1646, 0.0124], ["N", 0.3311, 0.4914, 0.0144], ["N", 0.4958, 0.8306, 0.0144], ["N", 0.4977, 0.3289, 0.0139], ["N", 0.6679, 0.6711, 0.0146], ["N", 0.8301, 0.0038, 0.0152], ["N", 0.6596, 0.1634, 0.0144], ["N", 0.8356, 0.5014, 0.0153], ["N", 0.9979, 0.8378, 0.0129], ["N", 0.9993, 0.3349, 0.0153], ["Ga", 0.1682, 0.6675, 0.0577], ["Ga", 0.3339, 0.0014, 0.0572], ["Ga", 0.1666, 0.1663, 0.0565], ["Ga", 0.3326, 0.4983, 0.0576], ["Ga", 0.4992, 0.833, 0.0577], ["Ga", 0.499, 0.3318, 0.0572], ["Ga", 0.6672, 0.6676, 0.0578], ["Ga", 0.8334, 0.0006, 0.0578], ["Ga", 0.6656, 0.1661, 0.0576], ["Ga", 0.8337, 0.5001, 0.0581], ["Ga", 0.9994, 0.8345, 0.057], ["Ga", 0.0003, 0.3335, 0.0581], ["N", 0.0, 0.5, 0.0719], ["N", 0.1667, 0.8333, 0.0719], ["N", 0.0, 0.0, 0.0719], ["N", 0.1667, 0.3333, 0.0719], ["N", 0.3333, 0.6667, 0.0719], ["N", 0.3333, 0.1667, 0.0719], ["N", 0.5, 0.5, 0.0719], ["N", 0.6667, 0.8333, 0.0719], ["N", 0.5, 0.0, 0.0719], ["N", 0.6667, 0.3333, 0.0719], ["N", 0.8333, 0.6667, 0.0719], ["N", 0.8333, 0.1667, 0.0719], ["Ga", 0.0, 0.5, 0.1153], ["Ga", 0.1667, 0.8333, 0.1153], ["Ga", 0.0, 0.0, 0.1153], ["Ga", 0.1667, 0.3333, 0.1153], ["Ga", 0.3333, 0.6667, 0.1153], ["Ga", 0.3333, 0.1667, 0.1153], ["Ga", 0.5, 0.5, 0.1153], ["Ga", 0.6667, 0.8333, 0.1153], ["Ga", 0.5, 0.0, 0.1153], ["Ga", 0.6667, 0.3333, 0.1153], ["Ga", 0.8333, 0.6667, 0.1153], ["Ga", 0.8333, 0.1667, 0.1153], ["N", 0.1667, 0.6667, 0.1295], ["N", 0.3333, 1.0, 0.1295], ["N", 0.1667, 0.1667, 0.1295], ["N", 0.3333, 0.5, 0.1295], ["N", 0.5, 0.8333, 0.1295], ["N", 0.5, 0.3333, 0.1295], ["N", 0.6667, 0.6667, 0.1295], ["N", 0.8333, 1.0, 0.1295], ["N", 0.6667, 0.1667, 0.1295], ["N", 0.8333, 0.5, 0.1295], ["N", 0.0, 0.8333, 0.1295], ["N", 1.0, 0.3333, 0.1295], ["Ga", 0.1667, 0.6667, 0.173], ["Ga", 0.3333, 1.0, 0.173], ["Ga", 0.1667, 0.1667, 0.173], ["Ga", 0.3333, 0.5, 0.173], ["Ga", 0.5, 0.8333, 0.173], ["Ga", 0.5, 0.3333, 0.173], ["Ga", 0.6667, 0.6667, 0.173], ["Ga", 0.8333, 1.0, 0.173], ["Ga", 0.6667, 0.1667, 0.173], ["Ga", 0.8333, 0.5, 0.173], ["Ga", 0.0, 0.8333, 0.173], ["Ga", 1.0, 0.3333, 0.173], ["N", 0.0, 0.5, 0.1872], ["N", 0.1667, 0.8333, 0.1872], ["N", 0.0, 0.0, 0.1872], ["N", 0.1667, 0.3333, 0.1872], ["N", 0.3333, 0.6667, 0.1872], ["N", 0.3333, 0.1667, 0.1872], ["N", 0.5, 0.5, 0.1872], ["N", 0.6667, 0.8333, 0.1872], ["N", 0.5, 0.0, 0.1872], ["N", 0.6667, 0.3333, 0.1872], ["N", 0.8333, 0.6667, 0.1872], ["N", 0.8333, 0.1667, 0.1872], ["Ga", 0.0, 0.5, 0.2306], ["Ga", 0.1667, 0.8333, 0.2306], ["Ga", 0.0, 0.0, 0.2306], ["Ga", 0.1667, 0.3333, 0.2306], ["Ga", 0.3333, 0.6667, 0.2306], ["Ga", 0.3333, 0.1667, 0.2306], ["Ga", 0.5, 0.5, 0.2306], ["Ga", 0.6667, 0.8333, 0.2306], ["Ga", 0.5, 0.0, 0.2306], ["Ga", 0.6667, 0.3333, 0.2306], ["Ga", 0.8333, 0.6667, 0.2306], ["Ga", 0.8333, 0.1667, 0.2306], ["N", 0.1667, 0.6667, 0.2448], ["N", 0.3333, 1.0, 0.2448], ["N", 0.1667, 0.1667, 0.2448], ["N", 0.3333, 0.5, 0.2448], ["N", 0.5, 0.8333, 0.2448], ["N", 0.5, 0.3333, 0.2448], ["N", 0.6667, 0.6667, 0.2448], ["N", 0.8333, 1.0, 0.2448], ["N", 0.6667, 0.1667, 0.2448], ["N", 0.8333, 0.5, 0.2448], ["N", 0.0, 0.8333, 0.2448], ["N", 1.0, 0.3333, 0.2448], ["H", 0.3333, 1.0, 0.2675], ["H", 0.1667, 0.1667, 0.2675], ["H", 0.3333, 0.5, 0.2675], ["H", 0.5, 0.8333, 0.2675], ["H", 0.6667, 0.6667, 0.2675], ["H", 0.6667, 0.1667, 0.2675], ["H", 0.8333, 0.5, 0.2675], ["H", 0.0, 0.8333, 0.2675], ["H", 1.0, 0.3333, 0.2675], ["O", 0.4829, 0.2944, 0.8046], ["O", 0.512, 0.6073, 0.9113], ["Ga", 0.6332, 0.7786, 0.8958], ["O", 0.1259, 0.2831, 0.6624], ["Be", 0.1176, 0.2889, 0.7375], ["Be", 0.953, 0.1841, 0.9458], ["Be", 0.5089, 0.9896, 0.7181], ["Be", 0.6514, 0.4147, 0.8548], ["O", 0.2947, 0.1786, 0.849], ["O", 0.3048, 0.1068, 0.7579], ["O", 0.0508, 0.7089, 0.7098], ["Ga", 0.1932, 0.7001, 0.8945], ["O", 0.1703, 0.5123, 0.8074], ["O", 0.9118, 0.158, 0.9106], ["O", 0.3534, 0.9594, 0.7079], ["Be", 0.6429, 0.1607, 0.7504], ["O", 0.5216, 0.9813, 0.8556], ["Be", 0.8295, 0.2229, 0.7947], ["O", 0.0089, 0.3141, 0.7175], ["Ga", 0.3309, 0.9933, 0.9384], ["Ga", 0.0089, 0.6818, 0.9465], ["Be", 0.5857, 0.9905, 0.7905], ["O", 0.142, 0.9994, 0.7152], ["O", 0.8914, 0.6754, 0.6629], ["Be", 0.5663, 0.3835, 0.6759], ["O", 0.5199, 0.9942, 0.7591], ["O", 0.008, 0.6527, 0.9065], ["O", 0.0449, 0.6663, 0.8123], ["Be", 0.351, 0.5038, 0.8953], ["O", 0.1638, 0.8416, 0.9597], ["O", 0.5088, 0.8457, 0.8061], ["O", 0.5134, 0.8544, 0.7094], ["O", 0.0436, 0.5388, 0.9609], ["O", 0.6578, 0.862, 0.96], ["Be", 0.2142, 0.5719, 0.7486], ["O", 0.4702, 0.9646, 0.9583], ["Ga", 0.8346, 0.4962, 0.8976], ["Be", 0.6288, 0.6087, 0.7895], ["Ga", 0.2115, 0.5136, 0.8461], ["O", 0.0011, 0.4812, 0.6647], ["O", 0.3554, 0.6106, 0.9598], ["O", 0.0251, 0.9967, 0.6642], ["O", 0.5709, 0.2438, 0.8547], ["Ga", 0.9073, 0.5519, 0.6878], ["Be", 0.4419, 0.2352, 0.8365], ["Be", 0.6402, 0.1284, 0.8426], ["Be", 0.4863, 0.7129, 0.7885], ["O", 0.4438, 0.3966, 0.7626], ["O", 0.1134, 0.8799, 0.8527], ["Be", 0.6507, 0.1766, 0.6766], ["O", 0.8113, 0.4708, 0.8571], ["Be", 0.0219, 0.9208, 0.8326], ["Ga", 0.8918, 0.6713, 0.8014], ["Be", 0.7867, 0.3045, 0.9456], ["O", 0.4971, 0.5782, 0.8076], ["Ga", 0.1709, 0.4914, 0.9438], ["O", 0.6474, 0.7545, 0.8564], ["Be", 0.2311, 0.2726, 0.8398], ["O", 0.8313, 0.7981, 0.7074], ["O", 0.2047, 0.68, 0.855], ["O", 0.9365, 0.1549, 0.8034], ["Be", 0.6389, 0.3192, 0.7231], ["Be", 0.5025, 0.8129, 0.6769], ["Be", 0.5631, 0.6326, 0.6804], ["O", 0.0905, 0.009, 0.8031], ["Be", 0.3563, 0.018, 0.674], ["O", 0.508, 0.0428, 0.6615], ["O", 0.3223, 0.1443, 0.9556], ["O", 0.6047, 0.7707, 0.6625], ["O", 0.398, 0.1445, 0.9028], ["O", 0.1455, 0.0781, 0.9048], ["Be", 0.0613, 0.706, 0.7476], ["O", 0.201, 0.8697, 0.6636], ["Ga", 0.4203, 0.4234, 0.724], ["Be", 0.4122, 0.4044, 0.7965], ["Be", 0.2601, 0.9754, 0.7318], ["O", 0.0525, 0.556, 0.7595], ["O", 0.2818, 0.8867, 0.9031], ["O", 0.2214, 0.5489, 0.9057], ["O", 0.3612, 0.3687, 0.9073], ["O", 0.2538, 0.635, 0.7164], ["O", 0.122, 0.3098, 0.8553], ["Be", 0.4734, 0.5788, 0.9449], ["Ga", 0.2372, 0.0244, 0.877], ["O", 0.1137, 0.3156, 0.958], ["O", 0.6587, 0.3256, 0.663], ["O", 0.8967, 0.3834, 0.8091], ["O", 0.8551, 0.3581, 0.9146], ["Ga", 0.9451, 0.175, 0.8435], ["Ga", 0.2246, 0.9684, 0.7891], ["Ga", 0.8098, 0.7702, 0.7452], ["Be", 0.8071, 0.2146, 0.8971], ["Be", 0.2002, 0.4105, 0.7902], ["O", 0.8357, 0.6439, 0.9595], ["Be", 0.6306, 0.3722, 0.7877], ["O", 0.1983, 0.4251, 0.7566], ["O", 0.8714, 0.794, 0.8249], ["O", 0.6348, 0.1346, 0.9011], ["Be", 0.5219, 0.5893, 0.8457], ["O", 0.6954, 0.3599, 0.9604], ["O", 0.8101, 0.4315, 0.7179], ["Ga", 0.9653, 0.0324, 0.8987], ["O", 0.5432, 0.501, 0.6623], ["O", 0.8008, 0.2245, 0.7605], ["Be", 0.0394, 0.5288, 0.7984], ["O", 0.3525, 0.7355, 0.6625], ["O", 0.5485, 0.5138, 0.9615], ["Ga", 0.0011, 0.8475, 0.6899], ["O", 0.3334, 0.1539, 0.6639], ["O", 0.7123, 0.5291, 0.7948], ["Be", 0.4217, 0.701, 0.7239], ["O", 0.3039, 0.9028, 0.8163], ["O", 0.622, 0.1592, 0.7131], ["Ga", 0.9829, 0.3081, 0.6782], ["O", 0.2241, 0.8463, 0.7572], ["O", 0.3759, 0.5492, 0.8614], ["O", 0.5994, 0.2806, 0.7588], ["Be", 0.804, 0.9138, 0.9453], ["Ga", 0.2378, 0.7577, 0.6919], ["Be", 0.6769, 0.4913, 0.9478], ["O", 0.5455, 0.8721, 0.9094], ["O", 0.2393, 0.267, 0.7161], ["O", 0.8049, 0.1851, 0.6638], ["O", 0.6706, 0.4801, 0.9124], ["Be", 0.795, 0.8417, 0.845], ["O", 0.9432, 0.0299, 0.9589], ["Be", 0.034, 0.1064, 0.7876], ["O", 0.4813, 0.6007, 0.7105], ["O", 0.8325, 0.2066, 0.9612], ["Be", 0.8494, 0.3695, 0.841], ["Be", 0.4406, 0.2501, 0.7672], ["Be", 0.531, 0.4689, 0.8972], ["O", 0.8169, 0.2263, 0.8584], ["O", 0.8105, 0.8667, 0.9133], ["O", 0.6726, 0.1225, 0.8091], ["Be", 0.5544, 0.9007, 0.9431], ["O", 0.2597, 0.3315, 0.8078], ["O", 0.5394, 0.3649, 0.7088], ["Be", 0.4322, 0.8904, 0.8292], ["Be", 0.5409, 0.1882, 0.8888], ["Be", 0.1592, 0.7758, 0.8349], ["O", 0.5619, 0.479, 0.8608], ["Ga", 0.1794, 0.154, 0.6815], ["Be", 0.5502, 0.9839, 0.8888], ["O", 0.3838, 0.7034, 0.7613], ["O", 0.9432, 0.7374, 0.7622], ["Ga", 0.9213, 0.3842, 0.7414], ["O", 0.0695, 0.1448, 0.7554], ["Be", 0.3065, 0.2146, 0.9174], ["Be", 0.3748, 0.8435, 0.763], ["O", 0.671, 0.7353, 0.77], ["O", 0.9205, 0.9982, 0.8568], ["Be", 0.1797, 0.1241, 0.7391]]}, "definitions": "The barrier for holes is the channel's valence edge less the insulator's, and that for electrons is the insulator's conduction edge less the channel's. By our own rule, the glass's valence edge passes over one filled level for every 20 anions, which in oxides usually puts it 0.2 to 0.7 eV under the highest, and with nitrogen can put it further. Its conduction edge passes over up to as many empty levels that are spread over fewer than ten atoms.", "run_times": ["r²SCAN and HSE06 on the channel's crystal (4 atoms): 11 s on 16 vCPUs (Intel Xeon).", "melt, quench and vibrations of the glass with PET-MAD, 6 runs (142 atoms): 1,276 to 2,958 s each on 4 vCPUs (AMD EPYC, Intel Xeon).", "r²SCAN relaxation of the glass in the DFT code, 6 runs (142 atoms): 144 to 453 s each on 16 vCPUs (AMD EPYC).", "levels of the glass in the DFT code, once with HSE06 and twice with dielectric-dependent PBE0, 6 runs (142 atoms): 230 to 778 s each on 16 vCPUs (AMD EPYC, Intel Xeon).", "melt and quench of the insulator on the channel with PET-MAD, 10 runs (321 atoms): 664 to 4,198 s each on 16 vCPUs (AMD EPYC, Intel Xeon).", "r²SCAN relaxation of the stack in the DFT code, 10 runs (411 atoms): 294 to 459 s each on 16 vCPUs (AMD EPYC, Intel Xeon)."]}